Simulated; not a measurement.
{"formula": "BaC2S2O6F6", "space_group": "C2/c", "property": "spin–orbit splittings at the band edges", "method": {"name": "r²SCAN with spin–orbit coupling", "program": "dft", "known_error": "In our tests on 11 semiconductors with no atom heavier than tellurium, r²SCAN's split-off energies were typically 5% under the measured ones (in Carrier and Wei, arXiv:cond-mat/0403409), while its gaps are usually too narrow, and its spin splittings have had only one test against measurement (Sakano et al., arXiv:1205.3005)."}, "notes": ["The bands, and so the gap, were made self-consistent with spin–orbit coupling, with no atom moved.", "The crystal has an inversion, which with time reversal keeps every level twofold, so no band's spins are split.", "Coordinates of k are in the reciprocal axes of the conventional cell.", "The remaining notes are on the crystal's structure and ground state.", "The gap in r²SCAN+rVV10 is typically 20 to 30% too narrow, by our tests."], "caution": "The crystal's structure or ground state is in some doubt; see the notes after the results.", "values": {"r²SCAN_gap_without_the_coupling_eV": 7.34, "r²SCAN_gap_with_the_coupling_eV": 7.34, "valence_top_at": "near k = (0, 0.08, 0)", "conduction_bottom_at": "near k = (0, 0.08, 0)", "valence_spin_splitting_meV": 0, "valence_spin_splitting_coefficient_α_eV_Å": 0, "conduction_spin_splitting_meV": 0, "conduction_spin_splitting_coefficient_α_eV_Å": 0}, "structure": {"cell": {"a": 21.574, "b": 4.755, "c": 9.532, "beta": 108.65}, "sites": [["Ba", "4e", 0, 0.0568, 0.25], ["C", "8f", 0.1706, 0.3321, 0.5618], ["S", "8f", 0.0896, 0.4883, 0.5377], ["O", "8f", 0.05, 0.2455, 0.5509], ["O", "8f", 0.0695, 0.4091, 0.885], ["O", "8f", 0.0992, 0.3003, 0.1509], ["F", "8f", 0.1622, 0.1147, 0.4681], ["F", "8f", 0.1976, 0.2405, 0.6994], ["F", "8f", 0.2098, 0.4807, 0.0301]], "relaxed_in": "r²SCAN+rVV10", "starting_structure": "a measured one from the Crystallography Open Database"}, "ground_state": {"method": "r²SCAN+rVV10", "program": "dft", "energy_above_hull_meV_per_atom": 118, "magnetic_order": "none"}, "notes_on_the_results": {"notes": ["Without the coupling, neither edge is a threefold level that lies clear of the other bands, so no split-off energy is given.", "The remaining notes are on the crystal's structure and ground state.", "The crystal's relaxation moved far from the starting structure.", "Its volume ends 9% smaller than in the measured structure from which it began. The calculation leaves out thermal and zero-point expansion."]}, "run_times": {"this_property": ["r²SCAN single point (34 atoms, 24 k-points): 16 s on 4 vCPUs (AMD EPYC).", "r²SCAN single point (34 atoms, 96 k-points): 17 s on 16 vCPUs (AMD EPYC).", "r²SCAN single point with band energies, 3 runs (34 atoms, 24 k-points): from 13 s (bands at 30 k-points) to 26 s (bands at 74 k-points) on 16 vCPUs (AMD EPYC), summing to 55 s.", "r²SCAN+SOC single point with band energies (34 atoms, 24 k-points, with a search for the band edges over many further k-points): 37 s on 16 vCPUs (AMD EPYC).", "Together these used 30 vCPU-minutes."]}}